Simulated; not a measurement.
{"formula": "K2CoTiS4", "space_group": "Fddd", "property": "effective masses", "method": {"name": "r²SCAN+rVV10 without spin–orbit coupling or phonons, as the bare bands' conductivity masses, averaged over each edge's carriers at 300 K", "program": "The DFT code and BoltzTraP2 26.3.1", "known_error": "We have no test on magnets or on bands as narrow as its holes', whose masses depend strongly on the functional, and whose real carriers often hop as small polarons."}, "notes": ["A carrier's mass is the harmonic mean over directions.", "The distance to the next band is the least at one k-point, among the states within 0.1 eV of the edge.", "The masses are averaged over magnetic domains.", "The moments are held in their order, which a real crystal may have lost at 300 K. Another order, even of nearly the same energy, can halve or double a heavy mass.", "Values are capped at 50 mₑ. A heavier mass is only rough, and the interpolation's noise can make it far too light.", "The remaining notes are on the crystal's structure and ground state.", "Without a U, the gap in r²SCAN+rVV10 of a compound with moments on an open d shell can be several times too narrow.", "r²SCAN+rVV10 can choose the wrong magnetic order, or give one to a crystal that really has none."], "caution": "Some of these results are doubtful; see the notes after them.", "structure": {"origin_choice": 2, "cell": {"a": 5.558, "b": 12.815, "c": 22.848}, "sites": [["K", "16g", 0.125, 0.125, 0.4469], ["Co", "8a", 0.125, 0.125, 0.125], ["Ti", "8b", 0.125, 0.125, 0.625], ["S", "32h", 0.1278, 0.2746, 0.3206]], "relaxed_in": "r²SCAN+rVV10", "starting_structure": "a calculated one from the Alexandria database"}, "values": {"electron_mass_mₑ": 2.2, "electron_masses_by_direction_mₑ": {"along a": 0.73, "along c": "over 50", "along b": "over 50"}, "electron_density_of_states_mass_mₑ": 6.9, "effective_density_of_conduction_states_at_300_K_per_cm3": 4.6e+20, "distance_to_the_next_conduction_band_of_its_spin_eV": 0.0, "hole_mass_mₑ": 4.2, "hole_masses_by_direction_mₑ": {"along a": 1.9, "along b": 8.8, "along c": 16}, "hole_density_of_states_mass_mₑ": 5.8, "effective_density_of_valence_states_at_300_K_per_cm3": 3.5e+20, "distance_to_the_next_valence_band_of_its_spin_eV": 0.0}, "ground_state": {"method": "r²SCAN+rVV10", "program": "dft", "energy_above_hull_meV_per_atom": 13, "magnetic_order": "antiferromagnetic"}, "notes_on_the_results": {"notes": ["Electrons: 0.73 mₑ along a, 770 along c and 25000 along b, with a harmonic mean of 2.20. Their density-of-states mass, with all bands and valleys, is 6.93 mₑ. At the edge's own wavevector, the next band of its spin lies 0.01 eV higher. Among the states within 0.1 eV of the edge, that vertical distance falls to zero.", "Two bands of one spin meet at the valence top, to within 5 meV.", "HSE06 puts a band edge in another valley, so the masses may differ from these.", "The gap of these bands, 1.21 eV, is well under HSE06's, 2.73, but HSE06 can overstate the gaps of such compounds, so either may be the nearer.", "The magnetic cell is twice as large as the crystal's primitive cell. That folds the bands, so the next band can be the same one, brought from another wavevector."]}, "run_times": {"this_property": ["r²SCAN+rVV10 single point with band energies, 6 runs (32 atoms, 80 k-points, spin-polarised): from 47 s (bands at 1 k-point) to 5.8 min (bands at 320 k-points) on 16 vCPUs (Intel Xeon), summing to 21 min.", "BoltzTraP2, band interpolation and Boltzmann transport (32 atoms, 22 bands, 449 irreducible k-points): 5 s on 4 vCPUs (AMD EPYC).", "Together these used 5.5 vCPU-hours."]}}